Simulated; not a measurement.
{"formula": "CsRbSnTe3", "space_group": "P-1", "property": "spin–orbit splittings at the band edges", "method": {"name": "r²SCAN with spin–orbit coupling", "program": "dft", "known_error": "In our tests on 11 semiconductors with no atom heavier than tellurium, r²SCAN's split-off energies were typically 5% under the measured ones (in Carrier and Wei, arXiv:cond-mat/0403409), while its gaps are usually too narrow, and its spin splittings have had only one test against measurement (Sakano et al., arXiv:1205.3005)."}, "notes": ["The bands, and so the gap, were made self-consistent with spin–orbit coupling, with no atom moved.", "The crystal has an inversion, which with time reversal keeps every level twofold, so no band's spins are split.", "Coordinates of k are in the reciprocal axes of the conventional cell.", "The remaining notes are on the crystal's structure and ground state.", "The gap in r²SCAN+rVV10 is typically 20 to 30% too narrow, by our tests.", "With spin–orbit coupling a gap in r²SCAN+rVV10 is usually too narrow, so it needn't be nearer the real one than the gap without."], "structure": {"cell": {"a": 7.667, "b": 8.375, "c": 9.651, "alpha": 74.46, "beta": 73.39, "gamma": 66.71}, "sites": [["Cs", "2i", 0.1367, 0.4753, 0.1803], ["Rb", "2i", 0.3967, 0.8002, 0.3865], ["Sn", "2i", 0.1437, 0.937, 0.809], ["Te", "2i", 0.1334, 0.1886, 0.5658], ["Te", "2i", 0.2335, 0.0418, 0.0308], ["Te", "2i", 0.3529, 0.5998, 0.7756]], "relaxed_in": "r²SCAN+rVV10", "starting_structure": "a calculated one from the Open Quantum Materials Database"}, "values": {"r²SCAN_gap_without_the_coupling_eV": 1.36, "r²SCAN_gap_with_the_coupling_eV": 1.21, "valence_top_at": "Γ", "conduction_bottom_at": "near k = (0.19, 0.5, 0)", "valence_spin_splitting_meV": 0, "valence_spin_splitting_coefficient_α_eV_Å": 0, "conduction_spin_splitting_meV": 0, "conduction_spin_splitting_coefficient_α_eV_Å": 0}, "ground_state": {"method": "r²SCAN+rVV10", "program": "dft", "energy_above_hull_meV_per_atom": 14, "magnetic_order": "none"}, "notes_on_the_results": {"notes": ["Without the coupling, neither edge is a threefold level that lies clear of the other bands, so no split-off energy is given."]}, "run_times": {"this_property": ["r²SCAN single point (12 atoms, 3×3×3 k-mesh): 20 s on 4 vCPUs (Intel Xeon).", "r²SCAN single point (12 atoms, 80 k-points): 16 s on 16 vCPUs (Intel Xeon).", "r²SCAN single point with band energies, 3 runs (12 atoms, 3×3×3 k-mesh): from 6 s (bands at 30 k-points) to 22 s (bands at 93 k-points) on 16 vCPUs, summing to 46 s.", "r²SCAN+SOC single point with band energies (12 atoms, 3×3×3 k-mesh, with a search for the band edges over many further k-points): 12 s on 16 vCPUs (AMD EPYC).", "Together these used 21 vCPU-minutes."]}}